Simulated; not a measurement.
{"formula": "BaCa10Mg2", "space_group": "Fmmm", "property": "relaxed structure and formation energy", "method": {"name": "r²SCAN", "program": "dft", "known_error": "On alloys and other crystals with few anions or none in our tests, it missed measured formation enthalpies by 0.05 eV per atom and volumes by 1.5% on average. Its competing phases and elements may have used any of our builds. Put on one zero, their energies agreed within 0.13 meV per atom in nine of ten, but about one magnetic run in fifty ended in another state."}, "notes": ["A learned potential took the relaxation's first steps, and DFT finished it. No distortion of lower symmetry was looked for, except any that an order of spins or orbitals brings, so the crystal may be unstable against one.", "The hull is built from a list of measured and predicted phases of these elements, in the same method. Most of those were relaxed by a learned potential and then loosely by DFT, which in a few left the potential's cell as it was.", "The states at the Fermi level are averaged over about 0.1 eV.", "A label such as Ca1 counts that element's sites, in the structure's order.", "The formation energy is relative to bcc Ba, fcc Ca and hcp Mg.", "Our list of phases has no other structure of this formula, so none was compared."], "structure": {"cell": {"a": 7.056, "b": 17.497, "c": 17.942}, "sites": [["Ba", "4a", 0, 0, 0], ["Ca", "8e", 0.25, 0.25, 0], ["Ca", "16m", 0, 0.1037, 0.3857], ["Ca", "16m", 0, 0.1687, 0.182], ["Mg", "8d", 0.25, 0, 0.25]], "relaxed_in": "r²SCAN", "before_relaxation": {"source": "a calculated one from the Alexandria database", "space_group": "Fmmm", "cell": {"a": 7.04, "b": 17.316, "c": 17.763}, "sites": [["Ba", "4a", 0, 0, 0], ["Ca", "8e", 0.25, 0.25, 0], ["Ca", "16m", 0, 0.104, 0.3853], ["Ca", "16m", 0, 0.169, 0.1816], ["Mg", "8d", 0.25, 0, 0.25]]}}, "values": {"formation_energy_eV_per_atom": 0.035, "energy_above_hull_meV_per_atom": 65, "cohesive_energy_eV_per_atom": 1.99, "band_gap_eV": 0.0, "states_at_fermi_level_per_eV_per_atom": 1.15, "unenhanced_sommerfeld_coefficient_mJ_per_K2_per_mol_of_atoms": 2.72, "density_g_per_cm3": 1.76, "volume_Å3_per_atom": 42.6, "magnetic_order": "none", "dimensions_of_bonding": 3, "is_polar": false, "nearest_neighbours_Å": {"Ca–Mg": 3.51, "Ca–Ca": 3.53, "Ba–Ca": 4.4}, "neighbours": {"Ba": "16 Ca (4 at 4.40, 8 at 4.47 and 4 at 4.72 Å)", "Ca1": "10 Ca (2 at 3.53, 4 at 3.72 and 4 at 3.98 Å) and 2 Ba at 4.72 Å [icosahedron]", "Ca2": "2 Mg at 3.51 Å, 8 Ca at 3.63 to 4.16 Å and 2 Ba at 4.47 Å [distorted icosahedron]", "Ca3": "2 Mg at 3.65 Å, 9 Ca at 3.75 to 4.29 Å and 1 Ba at 4.40 Å", "Mg": "8 Ca (4 at 3.51 and 4 at 3.65 Å) and 2 Mg at 3.53 Å"}, "lowest_mixture_of_other_formulas": [{"formula": "Ca", "share_of_atoms": 0.692}, {"formula": "CaMg2", "space_group": "P6_3/mmc", "share_of_atoms": 0.231, "formation_energy_eV_per_atom": -0.131, "structure_is_from": "the Materials Project"}, {"formula": "Ba", "share_of_atoms": 0.077}], "energy_above_that_mixture_meV_per_atom": 65}, "notes_on_the_results": {"notes": ["Weak moments appear on a coarse mesh of k-points, but the finest leaves only a net 0.20 μB in its cell of 13 atoms, which counts as a trace."]}, "run_times": {"relaxation_and_ground_state": ["The learned potential PET-MAD, first guess at the structure, which DFT may not use (13 atoms): 15 s on 4 vCPUs (AMD EPYC).", "r²SCAN single point, 5 runs (13 atoms): from 13 s (60 k-points, light settings) to 48 s (60 k-points, spin-polarised, light settings) on 4 vCPUs (AMD EPYC), summing to 2.9 min.", "r²SCAN relaxation, 2 runs (13 atoms, spin-polarised): 46 s (81 k-points, 5 steps) and 2.0 min (160 k-points, 4 steps) on 16 vCPUs (AMD EPYC).", "r²SCAN single point with band energies (13 atoms, 96 k-points, bands at 82 k-points): 18 s on 16 vCPUs (AMD EPYC).", "Together these used 62 vCPU-minutes."]}}